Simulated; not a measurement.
{"formula": "MgCr3Am4O12", "space_group": "P-1", "property": "band gap", "method": {"name": "HSE06, without phonons or spin–orbit coupling", "program": "dft"}, "notes": ["HSE06 exaggerates a metal's splitting of the spins, and can make a half-metal of one that really has no such gap, or no moments.", "The calculation keeps the crystal's symmetry, so it could miss a gap that needs orbitals or charges to order, or atoms to pair.", "The remaining notes are on the crystal's structure and ground state.", "Nearly all the compounds of Am from which the hull is built are copies of like elements' compounds, so a missing competing phase is likelier than usual.", "A partly filled 5f shell has several states in r²SCAN, and a calculation can end in one that is up to 0.1 eV per atom above the lowest, with another gap and another ranking of the magnetic orders. In our tests against measurement, r²SCAN bound trivalent americium too weakly, by about 0.8 eV for each Am atom, and tetravalent by 0.4. So it can make americium divalent where it really isn't.", "The ground state's moments on americium are the spins alone, without the orbital moments that spin–orbit coupling brings. In trivalent americium, the usual kind, the orbital moment cancels the spin, so americium may really have no moment.", "r²SCAN puts the filled 5f levels of americium too high and the empty ones too low, which can close a gap, and then makes its magnetic order unreliable.", "r²SCAN+U can choose the wrong magnetic order, or give one to a crystal that really has none."], "caution": "Some of these results are doubtful; see the notes after them.", "values": {"band_gap_eV": 0.0, "gap_of_one_spin_eV": 4.54, "sizes_of_the_largest_moments_within_atomic_spheres_μB": {"Am": 5.3, "Cr": 2.39}}, "structure": {"cell": {"a": 5.418, "b": 5.474, "c": 7.707, "alpha": 90.16, "beta": 89.98, "gamma": 90.04}, "sites": [["Mg", "1a", 0, 0, 0], ["Cr", "1b", 0, 0, 0.5], ["Cr", "1e", 0.5, 0.5, 0], ["Cr", "1h", 0.5, 0.5, 0.5], ["Am", "2i", 0.002, 0.4625, 0.7533], ["Am", "2i", 0.502, 0.966, 0.7531], ["O", "2i", 0.0745, 0.977, 0.2542], ["O", "2i", 0.1916, 0.6923, 0.5356], ["O", "2i", 0.1913, 0.6791, 0.9674], ["O", "2i", 0.3078, 0.1928, 0.5363], ["O", "2i", 0.3208, 0.1914, 0.9681], ["O", "2i", 0.4271, 0.4793, 0.2504]], "relaxed_in": "r²SCAN+U (U = 1 eV on Cr)", "starting_structure": "a guess, made by putting other elements into another crystal's structure, with its cell estimated from like compounds, by learned potentials and a fit to DFT's volumes"}, "ground_state": {"method": "r²SCAN+U", "program": "dft", "energy_above_hull_meV_per_atom": 25, "band_gap_eV": 0.0, "band_gap_with_spin_orbit_eV": 0.0, "magnetic_order": "ferrimagnetic"}, "notes_on_the_results": {"notes": ["It is a half-metal in HSE06: the minority spin has a gap of 4.54 eV, with the Fermi level about 1.1 eV above the gap's lower edge.", "In r²SCAN+U it is a half-metal too.", "The remaining notes are on the crystal's structure and ground state.", "The crystal comes out as a metal with its U, which suits insulators: a U favours moments, and an order of charges or orbitals that would open a gap can be missed.", "Spin–orbit coupling takes the ground state's density of states at the Fermi level from 0.30 to 0.50 per eV per atom. So large a change may come from a sharp peak, and is then unreliable."], "on_the_method": {"known_error": "In our tests HSE06 and r²SCAN disagreed on which magnets are half-metals, as on Co₂MnSi and Co₂FeSi, and we have no test of one spin's gap against measurement."}}, "run_times": {"this_property": ["HSE06 single point with band energies, 4 runs (20 atoms, 64 k-points, bands at 5 k-points, spin-polarised): 16 to 24 min each on 16 vCPUs (Intel Xeon), summing to 79 min.", "PBEsol+U single point, 7 runs (20 atoms, 12 k-points, spin-polarised): 26 to 37 s each on 4 vCPUs (Intel Xeon), summing to 3.8 min.", "PBEsol+U search for the lowest filling of the orbitals (20 atoms, 12 k-points, spin-polarised, light settings): 5.1 min on 4 vCPUs (Intel Xeon).", "Together these used 22 vCPU-hours."]}}